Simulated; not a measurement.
{"formula": "Fe3Al", "space_group": "Fm-3m", "property": "the elastic constants, and the bulk, shear and Young's moduli", "method": {"name": "small strains, starting from the crystal as relaxed in r²SCAN+D4", "program": "our DFT code", "run_in": "r²SCAN+D4", "as_run": ["Our DFT code strained the relaxed crystal, in r²SCAN+D4."], "in_general": "The cell is strained slightly along each independent direction, its atoms are relaxed, and the elastic constants are read from the stresses, in the ground state's own method and magnetic order. The moduli are Hill's means for a dense polycrystal at 0 K. They say how a perfect crystal gives at first, and nothing of when it yields or breaks. Our DFT code, VASP or ABINIT gives the forces and stresses, and our own scripts fit the constants to them. Outside our DFT code they also relax the atoms, and they correct VASP's stress for its cutoff."}, "notes": ["Our DFT code strained the relaxed crystal, in r²SCAN+D4."], "caution": "Some of these results are doubtful; see the notes after them.", "structure": {"cell": {"a": 5.767}, "sites": [["Fe", "4a", 0, 0, 0], ["Fe", "8c", 0.25, 0.25, 0.25], ["Al", "4b", 0.5, 0.5, 0.5]], "relaxed_in": "r²SCAN+D4", "starting_structure": "a calculated one from the Materials Project"}, "values": {"bulk_modulus_in_GPa": null, "shear_modulus_in_GPa": null, "Young's_modulus_in_GPa": null}, "notes_on_the_results": {"notes": ["Stiffness: no reliable result. A strained cell lies 1.5 meV per atom lower than it would if its stress were linear in the strain, so the stresses give no reliable elastic constants. That can happen where a strain lets an open shell's orbitals or spins settle into another state, or where the crystal is near an instability.", "A linear fit to the stresses all the same gives, in GPa, C₁₁ = 42.5, C₁₂ = 210, C₄₄ = 95.4 (atoms relaxed under strains of about 2%). By those the crystal would be mechanically unstable. These numbers may be far off, and don't count as results."]}, "run_times": {"this_calculation": ["Our DFT code, r²SCAN+D4 relaxation in a fixed cell for the elastic constants, 3 runs (4 atoms, 18×18×18 k-mesh, spin-polarised): from 19 s (1 step) to 2.4 min (3 steps) on 16 vCPUs (Intel Xeon), summing to 4.2 min.", "dftd4, D4 dispersion coefficients under strain (4 atoms): 1 s on 4 vCPUs (Intel Xeon).", "Together these used 67 vCPU-minutes."]}}